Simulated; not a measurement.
{"formula": "C13H13N5S", "space_group": "P-1", "property": "orbital make-up of the electronic states", "method": {"name": "r²SCAN+rVV10, with Löwdin's projections of the states", "program": "our DFT code", "known_error": "In our tests on 61 crystals, our DFT code and VASP agreed within 0.05 eV on a centre and 1 point on a share nine times in ten, but another choice of orbitals often changes a share by 10 to 60% of itself, and typically moves a centre by 0.1 eV, or by 0.3 for an early metal's d and 0.7 for a metal's p."}, "notes": ["Our DFT code projects the states on free atoms' orbitals, made orthogonal by Löwdin's method, and our own script averages over energy, so counts and shares are approximate.", "A shell's centre is the mean energy of the middle 80% of its filled states, over all its element's atoms, and its marks are the means around their 10% and 90% points. Its count includes its share of the bonds, so a formally empty shell has one too.", "What a shell has below the lowest energy that is counted, as in the 2s bands of N, O and F, is left out, so its count can be short.", "Energies are from the valence-band top, and states are counted down to −12 eV. A shell may have gaps between its marks, so its centre is a mean and needn't be a level. Weight in a distant band can pull a mark far out, and the centre too.", "The shares of the highest filled and the lowest empty state are means over any states that are degenerate with them. Those within 0.3 eV can differ, since a flatter band nearby can outweigh that state.", "The rest of the states lies in shells that aren't named, such as most elements' outer s, or in no orbital, as between the atoms.", "The remaining notes are on the crystal's structure and ground state.", "In a crystal of molecules, the gap in r²SCAN+rVV10 was typically 35 to 45% narrower than by G₀W₀ in our tests."], "values": {"filled_shells": {"C 2p": {"electrons_per_atom": 2.6, "centre_eV": -5.15, "lower_mark_eV": -8.7, "upper_mark_eV": -1.9}, "H 1s": {"electrons_per_atom": 0.6, "centre_eV": -6.28, "lower_mark_eV": -9.5, "upper_mark_eV": -3.7}, "N 2p": {"electrons_per_atom": 3.5, "centre_eV": -4.31, "lower_mark_eV": -9.1, "upper_mark_eV": -0.9}, "S 3p": {"electrons_per_atom": 4.4, "centre_eV": -1.44, "lower_mark_eV": -5.5, "upper_mark_eV": -0.1}}, "shares_within_0.3_eV_of_the_valence_band_top_percent": {"S 3p": 58, "N 2p": 28, "C 2p": 12, "the rest": 1}, "shares_within_0.3_eV_of_the_conduction_band_bottom_percent": {"C 2p": 74, "N 2p": 21, "the rest": 4}, "shares_of_the_highest_filled_state_percent": {"S 3p": 51, "N 2p": 29, "C 2p": 19, "the rest": 1}, "shares_of_the_lowest_empty_state_percent": {"C 2p": 74, "N 2p": 21, "the rest": 5}}, "structure": {"cell": {"a": 7.452, "b": 7.724, "c": 11.913, "alpha": 76.22, "beta": 75.11, "gamma": 79.78}, "sites": [["C", "2i", 0.0509, 0.0681, 0.1654], ["C", "2i", 0.0582, 0.1503, 0.2564], ["C", "2i", 0.1032, 0.16, 0.0497], ["C", "2i", 0.1179, 0.3176, 0.2287], ["C", "2i", 0.174, 0.3965, 0.1085], ["C", "2i", 0.193, 0.2911, 0.536], ["C", "2i", 0.2047, 0.3101, 0.6515], ["C", "2i", 0.3042, 0.7281, 0.3527], ["C", "2i", 0.3127, 0.6517, 0.9677], ["C", "2i", 0.3775, 0.6776, 0.7593], ["C", "2i", 0.3836, 0.8153, 0.951], ["C", "2i", 0.4429, 0.8393, 0.7395], ["C", "2i", 0.4457, 0.9087, 0.8377], ["H", "2i", 0.0052, 0.9367, 0.1846], ["H", "2i", 0.0176, 0.0839, 0.3485], ["H", "2i", 0.0467, 0.3139, 0.5293], ["H", "2i", 0.0988, 0.1057, 0.9746], ["H", "2i", 0.1247, 0.3873, 0.296], ["H", "2i", 0.2508, 0.1554, 0.5224], ["H", "2i", 0.2726, 0.3878, 0.4677], ["H", "2i", 0.2597, 0.6114, 0.1479], ["H", "2i", 0.2598, 0.4671, 0.888], ["H", "2i", 0.3705, 0.6118, 0.6901], ["H", "2i", 0.3845, 0.8637, 0.0289], ["H", "2i", 0.4932, 0.9114, 0.6502], ["H", "2i", 0.497, 0.0369, 0.8233], ["N", "2i", 0.1651, 0.3203, 0.0211], ["N", "2i", 0.2106, 0.3248, 0.7447], ["N", "2i", 0.2455, 0.5595, 0.0781], ["N", "2i", 0.3029, 0.6821, 0.2656], ["N", "2i", 0.3135, 0.5889, 0.8708], ["S", "2i", 0.302, 0.7894, 0.4747]], "relaxed_in": "r²SCAN+rVV10", "starting_structure": "a measured one from the Crystallography Open Database"}, "ground_state": {"method": "r²SCAN+rVV10", "program": "our DFT code", "energy_above_hull_meV_per_atom": 201, "magnetic_order": "none"}, "run_times": {"this_property": ["Our DFT code, r²SCAN+rVV10 single point with density of states (64 atoms, 48 k-points, 320-point k-mesh for the density of states): 2.6 min on 16 vCPUs (AMD EPYC)."]}}